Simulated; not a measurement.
{"formula": "Eu5V3O7S6", "space_group": "Pmmn", "property": "Bader charges", "method": {"name": "r²SCAN, with Bader's analysis of the density", "program": "our DFT code", "known_error": "In our tests on over 100 crystals, our DFT code's and VASP's mean charges of an element differed by 0.01 e in the median, and by about 0.3 e at most, in perchlorates, where our DFT code's match a calculation with all the electrons."}, "notes": ["Sites are numbered by element in the order of the structure's list, and are given only where an element's atoms differ by 0.05 e or more.", "A Bader charge is not an oxidation state: in a salt it's usually smaller, and in an alloy it also counts how the atoms share the space.", "Our own script averages the atoms' charges, and gives any maximum of the density on a bond between two like atoms of a non-metal or metalloid to those atoms.", "Electrons between the atoms, as in an electride, count as an atom's unless the density has a maximum there.", "The remaining notes are on the crystal's structure and ground state.", "r²SCAN can make the volume of a compound of divalent Eu 5% too small. It also binds trivalent Eu too weakly, by about 0.6 eV for each Eu atom beyond its usual error, in our test against measurement.", "r²SCAN can give a metal moments that are too large, or that the real one lacks, and can choose the wrong order."], "caution": "The crystal's structure or ground state is in some doubt; see the notes after the results.", "structure": {"origin_choice": 2, "cell": {"a": 3.704, "b": 17.667, "c": 10.102}, "sites": [["Eu", "2a", 0.25, 0.25, 0.229], ["Eu", "4e", 0.25, 0.0866, 0.5897], ["Eu", "4e", 0.25, 0.6374, 0.0283], ["V", "2b", 0.25, 0.75, 0.3148], ["V", "4e", 0.25, 0.0566, 0.2481], ["O", "2b", 0.25, 0.75, 0.9014], ["O", "4e", 0.25, 0.1267, 0.1161], ["O", "4e", 0.25, 0.5, 0.3948], ["O", "4e", 0.25, 0.6494, 0.2906], ["S", "2a", 0.25, 0.25, 0.5355], ["S", "2a", 0.25, 0.25, 0.8586], ["S", "4e", 0.25, 0.0144, 0.8525], ["S", "4e", 0.25, 0.6316, 0.6441]], "relaxed_in": "r²SCAN", "starting_structure": "a measured one from the Crystallography Open Database"}, "values": {"mean_charges_e": {"Eu": 1.91, "V": 1.9, "O": -1.23, "S": -1.11}, "charges_of_unlike_sites_e": {"O1": -1.29, "O2": -1.24, "O3": -1.2, "O4": -1.22, "S1": -1.02, "S2": -1.14, "S3": -1.13, "S4": -1.11}, "mean_basin_volumes_Å3": {"Eu": 15.8, "V": 8.3, "O": 12.2, "S": 23.6}}, "ground_state": {"method": "r²SCAN", "program": "our DFT code", "energy_above_hull_meV_per_atom": 20, "magnetic_order": "ferromagnetic", "kind_of_order_is_decided_in_this_method": false}, "notes_on_the_results": {"notes": ["The remaining notes are on the crystal's structure and ground state.", "Its Eu has a moment of about 6 μB, which marks it as trivalent, or nearly so. The real trivalent ion has no moment in its ground state, since its orbital moment, which is left out here, cancels its spin. r²SCAN also puts its one empty majority-spin 4f level at or just above the Fermi level, which closes any real gap or makes it far too narrow.", "The magnetic order is undecided, since the lowest states are too close to rank with confidence.", "r²SCAN puts europium's filled 4f states too high, which often closes a gap, and then makes its magnetic order unreliable. In that functional the crystal's electrons nearly fill whole bands, so the real one may well be a semiconductor."]}, "run_times": {"this_property": ["Our DFT code, r²SCAN single point with Bader charges (42 atoms, 144 k-points, spin-polarised): 11 min on 16 vCPUs (AMD EPYC)."]}}